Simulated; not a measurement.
{"series": "Core levels after adsorption of Hhfac on hydroxylated SiO₂", "what_changes": "its form and face", "about": "These values are gathered from the members' own records, and the series may have further members that aren't given here. A pair of members is compared in the methods that have both. The methods disagree on it if two put it in opposite orders, each by more than any stated margin, and it's otherwise too close to tell if one is within that margin. Signs are counted likewise. A percentage is null where the mean size is within the margin. Agreement between methods doesn't show that they're right.", "quantities": [{"quantity": "F 1s binding energy from the clean face's vacuum level, in eV", "methods_and_checks": ["Plane-wave PAW DFT in VASP 6.6.1, as the difference of total energies with and without a core hole, corrected on a surface for the hole's periodic images. Each functional takes the same structure, which r²SCAN+rVV10 in our DFT code relaxed, mostly from a learned potential's proposal. Each element's binding energies are tied to one measured line, so the functionals' agreement on their size shows little, and it's their changes between members that test them. The runs have a frozen core, and on our test molecules r²SCAN's 2p shifts of Al, Si, P and S were on average 6 to 7% larger than all-electron PySCF's, by up to 0.6 eV, and some metals' were off by as large a share or more. A small shift whose initial- and final-state parts nearly cancel can be off by a larger one. A member with unlike atoms of an element gives the sort that its note names. Unless the quantity names an element, that atom can be of another element from one member to the next, as the one that binds comes first. Outside metals each face has its own zero, its vacuum level, so a change of binding energy between faces includes that of their potentials, and spectra wouldn't show it as it stands. Members can differ in their site and coverage, and their own records have the known errors."], "members": [{"member": "α-cristobalite SiO₂(101) with 4.9 single silanols per nm²", "note": "1s of F in Hhfac (which has no bond to the surface), bonded to C; its sort is unchecked against measurements", "r²SCAN": 694.49, "HSE06": 694.56, "PBEsol": 694.42}, {"member": "amorphous SiO₂ with 4.1 OH per nm²", "note": "1s of F in Hhfac (which has no bond to the surface), bonded to C; its sort is unchecked against measurements", "r²SCAN": 693.95, "HSE06": 693.98, "PBEsol": 693.88}], "agreement": {"margin": 0.1, "all methods": {"on_each_member's_sign": {"agree": 2, "disagree": 0}, "on_each_pair's_order": {"agree": 1, "disagree": 0}}, "HSE06 against r²SCAN": {"on_each_member's_sign": {"agree": 2, "disagree": 0}, "on_each_pair's_order": {"agree": 1, "disagree": 0}, "mean_difference": 0.05, "mean_absolute_difference_as_percent_of_the_mean_size": 0.0, "mean_absolute_difference_in_changes_between_members_as_percent_of_their_mean_size": 7.4}, "PBEsol against r²SCAN": {"on_each_member's_sign": {"agree": 2, "disagree": 0}, "on_each_pair's_order": {"agree": 1, "disagree": 0}, "mean_difference": -0.07, "mean_absolute_difference_as_percent_of_the_mean_size": 0.0, "mean_absolute_difference_in_changes_between_members_as_percent_of_their_mean_size": 0.0}}}, {"quantity": "shift from free Hhfac's F bonded to C, in eV", "methods_and_checks": ["Plane-wave PAW DFT in VASP 6.6.1, as the difference of total energies with and without a core hole, corrected on a surface for the hole's periodic images. Each functional takes the same structure, which r²SCAN+rVV10 in our DFT code relaxed, mostly from a learned potential's proposal. Each element's binding energies are tied to one measured line, so the functionals' agreement on their size shows little, and it's their changes between members that test them. The runs have a frozen core, and on our test molecules r²SCAN's 2p shifts of Al, Si, P and S were on average 6 to 7% larger than all-electron PySCF's, by up to 0.6 eV, and some metals' were off by as large a share or more. A small shift whose initial- and final-state parts nearly cancel can be off by a larger one. A member with unlike atoms of an element gives the sort that its note names. Unless the quantity names an element, that atom can be of another element from one member to the next, as the one that binds comes first. Outside metals each face has its own zero, its vacuum level, so a change of binding energy between faces includes that of their potentials, and spectra wouldn't show it as it stands. Members can differ in their site and coverage, and their own records have the known errors."], "members": [{"member": "α-cristobalite SiO₂(101) with 4.9 single silanols per nm²", "note": "1s of F in Hhfac (which has no bond to the surface), bonded to C; counted from free Hhfac's F bonded to C (the mean of 6 such atoms, at 694.49 eV in r²SCAN, which lie from 694.41 to 694.63); its sort is unchecked against measurements", "r²SCAN": 0.01, "HSE06": 0.02, "PBEsol": -0.03}, {"member": "amorphous SiO₂ with 4.1 OH per nm²", "note": "1s of F in Hhfac (which has no bond to the surface), bonded to C; counted from free Hhfac's F bonded to C (the mean of 6 such atoms, at 694.49 eV in r²SCAN, which lie from 694.41 to 694.63); its sort is unchecked against measurements", "r²SCAN": -0.53, "HSE06": -0.56, "PBEsol": -0.56}], "agreement": {"margin": 0.1, "all methods": {"on_each_member's_sign": {"agree": 1, "disagree": 0, "too_close_to_tell": 1}, "on_each_pair's_order": {"agree": 1, "disagree": 0}}, "HSE06 against r²SCAN": {"on_each_member's_sign": {"agree": 1, "disagree": 0, "too_close_to_tell": 1}, "on_each_pair's_order": {"agree": 1, "disagree": 0}, "mean_difference": -0.01, "mean_absolute_difference_as_percent_of_the_mean_size": 7.4, "mean_absolute_difference_in_changes_between_members_as_percent_of_their_mean_size": 7.4}, "PBEsol against r²SCAN": {"on_each_member's_sign": {"agree": 1, "disagree": 0, "too_close_to_tell": 1}, "on_each_pair's_order": {"agree": 1, "disagree": 0}, "mean_difference": -0.035, "mean_absolute_difference_as_percent_of_the_mean_size": 13.0, "mean_absolute_difference_in_changes_between_members_as_percent_of_their_mean_size": 1.9}}}, {"quantity": "O 1s binding energy from the clean face's vacuum level, in eV", "methods_and_checks": ["Plane-wave PAW DFT in VASP 6.6.1, as the difference of total energies with and without a core hole, corrected on a surface for the hole's periodic images. Each functional takes the same structure, which r²SCAN+rVV10 in our DFT code relaxed, mostly from a learned potential's proposal. Each element's binding energies are tied to one measured line, so the functionals' agreement on their size shows little, and it's their changes between members that test them. The runs have a frozen core, and on our test molecules r²SCAN's 2p shifts of Al, Si, P and S were on average 6 to 7% larger than all-electron PySCF's, by up to 0.6 eV, and some metals' were off by as large a share or more. A small shift whose initial- and final-state parts nearly cancel can be off by a larger one. A member with unlike atoms of an element gives the sort that its note names. Unless the quantity names an element, that atom can be of another element from one member to the next, as the one that binds comes first. Outside metals each face has its own zero, its vacuum level, so a change of binding energy between faces includes that of their potentials, and spectra wouldn't show it as it stands. Members can differ in their site and coverage, and their own records have the known errors."], "members": [{"member": "α-cristobalite SiO₂(101) with 4.9 single silanols per nm²", "note": "1s of O in Hhfac (which has no bond to the surface), bonded to H and C; its sort is unchecked against measurements", "r²SCAN": 540.51, "HSE06": 540.51, "PBEsol": 540.43}, {"member": "amorphous SiO₂ with 4.1 OH per nm²", "note": "1s of O in Hhfac (which has no bond to the surface), bonded to C; its sort is unchecked against measurements", "r²SCAN": 538.45, "HSE06": 538.44, "PBEsol": 538.47}]}, {"quantity": "shift from free Hhfac's O bonded to H and C, in eV", "methods_and_checks": ["Plane-wave PAW DFT in VASP 6.6.1, as the difference of total energies with and without a core hole, corrected on a surface for the hole's periodic images. Each functional takes the same structure, which r²SCAN+rVV10 in our DFT code relaxed, mostly from a learned potential's proposal. Each element's binding energies are tied to one measured line, so the functionals' agreement on their size shows little, and it's their changes between members that test them. The runs have a frozen core, and on our test molecules r²SCAN's 2p shifts of Al, Si, P and S were on average 6 to 7% larger than all-electron PySCF's, by up to 0.6 eV, and some metals' were off by as large a share or more. A small shift whose initial- and final-state parts nearly cancel can be off by a larger one. A member with unlike atoms of an element gives the sort that its note names. Unless the quantity names an element, that atom can be of another element from one member to the next, as the one that binds comes first. Outside metals each face has its own zero, its vacuum level, so a change of binding energy between faces includes that of their potentials, and spectra wouldn't show it as it stands. Members can differ in their site and coverage, and their own records have the known errors."], "members": [{"member": "α-cristobalite SiO₂(101) with 4.9 single silanols per nm²", "note": "1s of O in Hhfac (which has no bond to the surface), bonded to H and C; counted from free Hhfac's O bonded to H and C; its sort is unchecked against measurements", "r²SCAN": 0.08, "HSE06": 0.09, "PBEsol": 0.03}, {"member": "amorphous SiO₂ with 4.1 OH per nm²", "note": "1s of O in Hhfac (which has no bond to the surface), bonded to H and C; counted from free Hhfac's O bonded to H and C; its sort is unchecked against measurements", "r²SCAN": -0.45, "HSE06": -0.45, "PBEsol": -0.49}], "agreement": {"margin": 0.1, "all methods": {"on_each_member's_sign": {"agree": 1, "disagree": 0, "too_close_to_tell": 1}, "on_each_pair's_order": {"agree": 1, "disagree": 0}}, "HSE06 against r²SCAN": {"on_each_member's_sign": {"agree": 1, "disagree": 0, "too_close_to_tell": 1}, "on_each_pair's_order": {"agree": 1, "disagree": 0}, "mean_difference": 0.005, "mean_absolute_difference_as_percent_of_the_mean_size": 1.9, "mean_absolute_difference_in_changes_between_members_as_percent_of_their_mean_size": 1.9}, "PBEsol against r²SCAN": {"on_each_member's_sign": {"agree": 1, "disagree": 0, "too_close_to_tell": 1}, "on_each_pair's_order": {"agree": 1, "disagree": 0}, "mean_difference": -0.045, "mean_absolute_difference_as_percent_of_the_mean_size": 17.0, "mean_absolute_difference_in_changes_between_members_as_percent_of_their_mean_size": 1.9}}}, {"quantity": "C 1s binding energy from the clean face's vacuum level, in eV", "methods_and_checks": ["Plane-wave PAW DFT in VASP 6.6.1, as the difference of total energies with and without a core hole, corrected on a surface for the hole's periodic images. Each functional takes the same structure, which r²SCAN+rVV10 in our DFT code relaxed, mostly from a learned potential's proposal. Each element's binding energies are tied to one measured line, so the functionals' agreement on their size shows little, and it's their changes between members that test them. The runs have a frozen core, and on our test molecules r²SCAN's 2p shifts of Al, Si, P and S were on average 6 to 7% larger than all-electron PySCF's, by up to 0.6 eV, and some metals' were off by as large a share or more. A small shift whose initial- and final-state parts nearly cancel can be off by a larger one. A member with unlike atoms of an element gives the sort that its note names. Unless the quantity names an element, that atom can be of another element from one member to the next, as the one that binds comes first. Outside metals each face has its own zero, its vacuum level, so a change of binding energy between faces includes that of their potentials, and spectra wouldn't show it as it stands. Members can differ in their site and coverage, and their own records have the known errors."], "members": [{"member": "α-cristobalite SiO₂(101) with 4.9 single silanols per nm²", "note": "1s of C in Hhfac (which has no bond to the surface), bonded to O and 2 C; its own record has a doubt; its sort is unchecked against measurements. Its energy was slow to settle, probably as electrons drifted into a level that the hole pulls down, so every functional's value may include some or all of that transfer.", "HSE06": 294.41, "PBEsol": 294.11}, {"member": "amorphous SiO₂ with 4.1 OH per nm²", "note": "1s of C in Hhfac (which has no bond to the surface), bonded to 3 F and C; its sort is unchecked against measurements", "r²SCAN": 298.4, "HSE06": 298.64, "PBEsol": 298.15}]}, {"quantity": "shift from free Hhfac's C bonded to O and 2 C, in eV", "methods_and_checks": ["Plane-wave PAW DFT in VASP 6.6.1, as the difference of total energies with and without a core hole, corrected on a surface for the hole's periodic images. Each functional takes the same structure, which r²SCAN+rVV10 in our DFT code relaxed, mostly from a learned potential's proposal. Each element's binding energies are tied to one measured line, so the functionals' agreement on their size shows little, and it's their changes between members that test them. The runs have a frozen core, and on our test molecules r²SCAN's 2p shifts of Al, Si, P and S were on average 6 to 7% larger than all-electron PySCF's, by up to 0.6 eV, and some metals' were off by as large a share or more. A small shift whose initial- and final-state parts nearly cancel can be off by a larger one. A member with unlike atoms of an element gives the sort that its note names. Unless the quantity names an element, that atom can be of another element from one member to the next, as the one that binds comes first. Outside metals each face has its own zero, its vacuum level, so a change of binding energy between faces includes that of their potentials, and spectra wouldn't show it as it stands. Members can differ in their site and coverage, and their own records have the known errors."], "members": [{"member": "α-cristobalite SiO₂(101) with 4.9 single silanols per nm²", "note": "1s of C in Hhfac (which has no bond to the surface), bonded to O and 2 C; counted from free Hhfac's C bonded to O and 2 C (the one at 294.33 eV in r²SCAN, 1.31, 1.36 and 1.52 Å from its heavy neighbours); its own record has a doubt; its sort is unchecked against measurements. Its energy was slow to settle, probably as electrons drifted into a level that the hole pulls down, so every functional's value may include some or all of that transfer. Of its like atoms that share a line, only the one with the hole gives the shift. They differ in the gas, so a step to another member can include a change of atom.", "HSE06": -0.08, "PBEsol": -0.15}, {"member": "amorphous SiO₂ with 4.1 OH per nm²", "note": "1s of C in Hhfac (which has no bond to the surface), bonded to O and 2 C; counted from free Hhfac's C bonded to O and 2 C (the one at 294.33 eV in r²SCAN, 1.31, 1.36 and 1.52 Å from its heavy neighbours); its sort is unchecked against measurements. Of its like atoms that share a line, only the one with the hole gives the shift. They differ in the gas, so a step to another member can include a change of atom.", "r²SCAN": -0.6, "HSE06": -0.6, "PBEsol": -0.63}]}, {"quantity": "shift from free Hhfac's O bonded to C, in eV", "methods_and_checks": ["Plane-wave PAW DFT in VASP 6.6.1, as the difference of total energies with and without a core hole, corrected on a surface for the hole's periodic images. Each functional takes the same structure, which r²SCAN+rVV10 in our DFT code relaxed, mostly from a learned potential's proposal. Each element's binding energies are tied to one measured line, so the functionals' agreement on their size shows little, and it's their changes between members that test them. The runs have a frozen core, and on our test molecules r²SCAN's 2p shifts of Al, Si, P and S were on average 6 to 7% larger than all-electron PySCF's, by up to 0.6 eV, and some metals' were off by as large a share or more. A small shift whose initial- and final-state parts nearly cancel can be off by a larger one. A member with unlike atoms of an element gives the sort that its note names. Unless the quantity names an element, that atom can be of another element from one member to the next, as the one that binds comes first. Outside metals each face has its own zero, its vacuum level, so a change of binding energy between faces includes that of their potentials, and spectra wouldn't show it as it stands. Members can differ in their site and coverage, and their own records have the known errors."], "members": [{"member": "α-cristobalite SiO₂(101) with 4.9 single silanols per nm²", "note": "1s of O in Hhfac (which has no bond to the surface), bonded to C; counted from free Hhfac's O bonded to C; its sort is unchecked against measurements", "r²SCAN": 0.01, "HSE06": 0.02, "PBEsol": -0.04}, {"member": "amorphous SiO₂ with 4.1 OH per nm²", "note": "1s of O in Hhfac (which has no bond to the surface), bonded to C; counted from free Hhfac's O bonded to C; its sort is unchecked against measurements", "r²SCAN": -0.45, "HSE06": -0.47, "PBEsol": -0.47}], "agreement": {"margin": 0.1, "all methods": {"on_each_member's_sign": {"agree": 1, "disagree": 0, "too_close_to_tell": 1}, "on_each_pair's_order": {"agree": 1, "disagree": 0}}, "HSE06 against r²SCAN": {"on_each_member's_sign": {"agree": 1, "disagree": 0, "too_close_to_tell": 1}, "on_each_pair's_order": {"agree": 1, "disagree": 0}, "mean_difference": -0.005, "mean_absolute_difference_as_percent_of_the_mean_size": 6.5, "mean_absolute_difference_in_changes_between_members_as_percent_of_their_mean_size": 6.5}, "PBEsol against r²SCAN": {"on_each_member's_sign": {"agree": 1, "disagree": 0, "too_close_to_tell": 1}, "on_each_pair's_order": {"agree": 1, "disagree": 0}, "mean_difference": -0.035, "mean_absolute_difference_as_percent_of_the_mean_size": 15.2, "mean_absolute_difference_in_changes_between_members_as_percent_of_their_mean_size": 6.5}}}, {"quantity": "shift from free Hhfac's C bonded to 3 F and C, in eV", "methods_and_checks": ["Plane-wave PAW DFT in VASP 6.6.1, as the difference of total energies with and without a core hole, corrected on a surface for the hole's periodic images. Each functional takes the same structure, which r²SCAN+rVV10 in our DFT code relaxed, mostly from a learned potential's proposal. Each element's binding energies are tied to one measured line, so the functionals' agreement on their size shows little, and it's their changes between members that test them. The runs have a frozen core, and on our test molecules r²SCAN's 2p shifts of Al, Si, P and S were on average 6 to 7% larger than all-electron PySCF's, by up to 0.6 eV, and some metals' were off by as large a share or more. A small shift whose initial- and final-state parts nearly cancel can be off by a larger one. A member with unlike atoms of an element gives the sort that its note names. Unless the quantity names an element, that atom can be of another element from one member to the next, as the one that binds comes first. Outside metals each face has its own zero, its vacuum level, so a change of binding energy between faces includes that of their potentials, and spectra wouldn't show it as it stands. Members can differ in their site and coverage, and their own records have the known errors."], "members": [{"member": "α-cristobalite SiO₂(101) with 4.9 single silanols per nm²", "note": "1s of C in Hhfac (which has no bond to the surface), bonded to 3 F and C; counted from free Hhfac's C bonded to 3 F and C (the one at 298.76 eV in r²SCAN, 1.32, 1.34, 1.35 and 1.54 Å from its heavy neighbours); its sort is unchecked against measurements. Of its like atoms that share a line, only the one with the hole gives the shift. They differ in the gas, so a step to another member can include a change of atom.", "r²SCAN": 0.02, "HSE06": 0.03, "PBEsol": -0.01}, {"member": "amorphous SiO₂ with 4.1 OH per nm²", "note": "1s of C in Hhfac (which has no bond to the surface), bonded to 3 F and C; counted from free Hhfac's C bonded to 3 F and C (the one at 299.11 eV in r²SCAN, 1.34, 1.34, 1.34 and 1.52 Å from its heavy neighbours); its sort is unchecked against measurements. Of its like atoms that share a line, only the one with the hole gives the shift. They differ in the gas, so a step to another member can include a change of atom.", "r²SCAN": -0.71, "HSE06": -0.72, "PBEsol": -0.74}], "agreement": {"margin": 0.1, "all methods": {"on_each_member's_sign": {"agree": 1, "disagree": 0, "too_close_to_tell": 1}, "on_each_pair's_order": {"agree": 1, "disagree": 0}}, "HSE06 against r²SCAN": {"on_each_member's_sign": {"agree": 1, "disagree": 0, "too_close_to_tell": 1}, "on_each_pair's_order": {"agree": 1, "disagree": 0}, "mean_difference": 0.0, "mean_absolute_difference_as_percent_of_the_mean_size": 2.7, "mean_absolute_difference_in_changes_between_members_as_percent_of_their_mean_size": 2.7}, "PBEsol against r²SCAN": {"on_each_member's_sign": {"agree": 1, "disagree": 0, "too_close_to_tell": 1}, "on_each_pair's_order": {"agree": 1, "disagree": 0}, "mean_difference": -0.03, "mean_absolute_difference_as_percent_of_the_mean_size": 8.2, "mean_absolute_difference_in_changes_between_members_as_percent_of_their_mean_size": 0.0}}}, {"quantity": "shift from free Hhfac's C bonded to H and 2 C, in eV", "methods_and_checks": ["Plane-wave PAW DFT in VASP 6.6.1, as the difference of total energies with and without a core hole, corrected on a surface for the hole's periodic images. Each functional takes the same structure, which r²SCAN+rVV10 in our DFT code relaxed, mostly from a learned potential's proposal. Each element's binding energies are tied to one measured line, so the functionals' agreement on their size shows little, and it's their changes between members that test them. The runs have a frozen core, and on our test molecules r²SCAN's 2p shifts of Al, Si, P and S were on average 6 to 7% larger than all-electron PySCF's, by up to 0.6 eV, and some metals' were off by as large a share or more. A small shift whose initial- and final-state parts nearly cancel can be off by a larger one. A member with unlike atoms of an element gives the sort that its note names. Unless the quantity names an element, that atom can be of another element from one member to the next, as the one that binds comes first. Outside metals each face has its own zero, its vacuum level, so a change of binding energy between faces includes that of their potentials, and spectra wouldn't show it as it stands. Members can differ in their site and coverage, and their own records have the known errors."], "members": [{"member": "α-cristobalite SiO₂(101) with 4.9 single silanols per nm²", "note": "1s of C in Hhfac (which has no bond to the surface), bonded to H and 2 C; counted from free Hhfac's C bonded to H and 2 C; its sort is unchecked against measurements", "r²SCAN": -0.03, "HSE06": -0.02, "PBEsol": -0.07}, {"member": "amorphous SiO₂ with 4.1 OH per nm²", "note": "1s of C in Hhfac (which has no bond to the surface), bonded to H and 2 C; counted from free Hhfac's C bonded to H and 2 C; its sort is unchecked against measurements", "r²SCAN": -0.67, "HSE06": -0.69, "PBEsol": -0.69}], "agreement": {"margin": 0.1, "all methods": {"on_each_member's_sign": {"agree": 1, "disagree": 0, "too_close_to_tell": 1}, "on_each_pair's_order": {"agree": 1, "disagree": 0}}, "HSE06 against r²SCAN": {"on_each_member's_sign": {"agree": 1, "disagree": 0, "too_close_to_tell": 1}, "on_each_pair's_order": {"agree": 1, "disagree": 0}, "mean_difference": -0.005, "mean_absolute_difference_as_percent_of_the_mean_size": 4.3, "mean_absolute_difference_in_changes_between_members_as_percent_of_their_mean_size": 4.7}, "PBEsol against r²SCAN": {"on_each_member's_sign": {"agree": 1, "disagree": 0, "too_close_to_tell": 1}, "on_each_pair's_order": {"agree": 1, "disagree": 0}, "mean_difference": -0.03, "mean_absolute_difference_as_percent_of_the_mean_size": 8.6, "mean_absolute_difference_in_changes_between_members_as_percent_of_their_mean_size": 3.1}}}]}